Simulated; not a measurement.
{"formula": "MnV2SbO8", "space_group": "Cmmm", "property": "magnetic ground state among collinear orders", "method": {"name": "r²SCAN+U (U = 1.7 eV on Mn and 1 eV on V)", "program": "dft", "known_error": "On oxides and halides with a U in our tests, it told rightly whether a magnet has a net moment or is an antiferromagnet in 158 of 184, missed measured ordered moments by 0.3 μB on average, and gave an order to 10 of 11 that really have none. Its competing phases and elements may have used any of our builds. Put on one zero, their energies agreed within 0.13 meV per atom in nine of ten, but about one magnetic run in fifty ended in another state."}, "notes": ["The moments are spins alone, and a site's is that within a sphere whose radius is about 0.4 of its atom's shortest bond.", "A label such as O1 counts that element's sites, in the structure's order.", "The values with spin–orbit coupling rest on a further run, with no atom moved and the spins started along c. All the others leave it out.", "In our tests on oxides, the gap in r²SCAN with a U missed measured ones by 0.5 eV on average, and was about as often too wide as too narrow."], "caution": "Some of these results are doubtful; see the notes after them.", "structure": {"cell": {"a": 6.335, "b": 6.369, "c": 6.142}, "sites": [["Mn", "2a", 0, 0, 0], ["V", "4l", 0, 0.5, 0.2427], ["Sb", "2d", 0, 0, 0.5], ["O", "4g", 0.3055, 0, 0], ["O", "4h", 0.3073, 0, 0.5], ["O", "8n", 0, 0.205, 0.2558]], "relaxed_in": "r²SCAN+U (U = 1.7 eV on Mn and 1 eV on V)", "starting_structure": "a calculated one from the Alexandria database"}, "values": {"magnetic_order": "ferromagnetic", "kind_of_order_is_decided_in_this_method": true, "net_moment_μB_per_formula_unit": 6.0, "magnetisation_T": 0.56, "site_moments_μB": {"Mn": 3.37, "V": 0.9, "O1": -0.07}, "with_spin_orbit": {"sizes_of_spin_moments_μB": {"Mn": 3.37, "V": 0.9}, "net_spin_moment_μB_per_formula_unit": 6.0}, "without_it_on_the_same_k_points": {"sizes_of_spin_moments_μB": {"Mn": 3.37, "V": 0.9}, "net_spin_moment_μB_per_formula_unit": 6.0}, "list_of_orders": [{"order": "parallel spins", "energy_meV_per_magnetic_atom": 0}, {"order": "spins opposed in all of the V–V pairs at 3.16 Å, none of the Mn–V pairs at 3.50 Å and none at 3.52 Å", "energy_meV_per_magnetic_atom": 6.8}, {"order": "spins opposed in none of the V–V pairs at 3.16 Å, none of the Mn–V pairs at 3.50 Å and half at 3.52 Å", "energy_meV_per_magnetic_atom": 21}, {"order": "Mn opposed to V (spins opposed in none of the V–V pairs at 3.16 Å, all of the Mn–V pairs at 3.50 Å and all at 3.52 Å)", "energy_meV_per_magnetic_atom": 88}]}, "ground_state": {"method": "r²SCAN+U", "program": "dft", "energy_above_hull_meV_per_atom": 22}, "notes_on_the_results": {"notes": ["By their coarse meshes of k-points, the list's energies can be several meV off.", "This is the lowest state found from 12 collinear starts. The list's distances and energies, per Mn or V atom, are from rougher runs with fewer k-points, on the structure relaxed from parallel spins. With the two compared states relaxed and with the full k-points, the best other state lies 6.7 meV per Mn or V atom higher. The gap depends on the magnetic order: on the k-points of the final runs in r²SCAN+U, an order with opposed spins at +6.7 meV per Mn or V atom has a gap about 0.5 eV wider than the given order's. The list leaves out further states, from +41 up.", "The electrons with a U may settle in several states, and this is the lowest that a search found in this cell."]}}